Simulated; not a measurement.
{"formula": "CsCoO2", "space_group": "Cmce", "property": "refractive index and optical absorption", "method": {"name": "r²SCAN+U by independent particles, moved to HSE06's gap, without excitons, local fields, phonons or spin–orbit coupling", "program": "dft", "known_error": "We have no test on magnets, and in our tests on 54 other crystals with direct gaps over 1.2 eV, it missed the refractive index measured below the gap by 3% on average."}, "notes": ["In a magnet one shift for all transitions is crude, and those within an ion's own shell, which colour many such crystals, are missing.", "The onsets share the error of HSE06's gap. In our tests on 44 magnetic insulators of 3d metals, HSE06 missed the measured gap, mostly an edge of absorption, by 0.7 eV on average, and was usually too wide.", "Coordinates of k are in the reciprocal axes of the conventional cell.", "The remaining notes are on the crystal's structure and ground state.", "In our tests on oxides, the gap in r²SCAN with a U missed measured ones by 0.5 eV on average, and was about as often too wide as too narrow.", "r²SCAN+U can choose the wrong magnetic order, or give one to a crystal that really has none."], "values": {"refractive_index_at_long_wavelengths": 1.96, "electronic_permittivity": 3.85, "refractive_index_at_589_nm": 2.07, "refractive_index_at_589_nm_by_polarisation": {"along a": 2.14, "along b": 1.89, "along c": 2.19}, "birefringence_at_long_wavelengths": 0.204, "birefringence_at_589_nm": 0.296, "abbe_number": 9.2, "onset_of_direct_absorption_at_1_per_μm_eV": 3.09, "onset_above_band_gap_eV": 0.08, "onset_of_direct_absorption_at_10_per_μm_eV": 3.2, "direct_absorption_at_589_nm_per_μm": 0, "efficiency_of_an_ideal_solar_cell_0.5_μm_thick_by_direct_absorption_percent": 3.6}, "structure": {"cell": {"a": 6.128, "b": 12.189, "c": 8.286}, "sites": [["Cs", "8f", 0, 0.1635, 0.073], ["Co", "8f", 0, 0.0485, 0.6481], ["O", "8e", 0.25, 0.4156, 0.25], ["O", "8f", 0, 0.099, 0.4306]], "relaxed_in": "r²SCAN+U (U = 2.3 eV on Co)", "starting_structure": "a calculated one from the Materials Project"}, "ground_state": {"method": "r²SCAN+U", "program": "dft", "energy_above_hull_meV_per_atom": 0, "magnetic_order": "antiferromagnetic"}, "notes_on_the_results": {"notes": ["Every transition is moved up by 1.22 eV, which makes the least direct gap 3.05 eV, as in HSE06. The band gap in HSE06 is 3.00 eV, and without phonons nothing is absorbed between the two.", "The transition across r²SCAN+U's least direct gap, at a point near k = (0.58, 0.02, 0.5), is weak: its Kane energy 2|p|²/m is 0.01 eV, as a mean over polarisations (0.00 along a, 0.01 along b and 0.03 along c). The first transition at that point whose mean Kane energy is 1 eV or more lies 2.87 eV higher.", "Some polarisation reaches 1 per μm at 3.06 eV, and at 3.15 eV all of them do, a spread of 0.09 eV. By axis, it is first reached at 3.15 eV along a, 3.14 eV along b and 3.06 eV along c.", "Up to 10 eV, the mean ε₂, smoothed, has 7 peaks, of which the lowest in energy and the most prominent are 2.8 at 3.3 eV, 3.0 at 3.9 eV, 4.2 at 6.0 eV and 2.4 at 8.0 eV.", "Sunlight (AM1.5G) offers 1.8 mA/cm² above the band gap of 3.00 eV, of which a film 500 nm thick on a mirror, with no reflection at its front, absorbs 1.5. With only the radiative loss of a perfect absorber with that gap, a film's efficiency would be 3.6%."]}, "run_times": {"this_property": ["HSE06 single point with band energies (16 atoms, 24 k-points, bands at 7 k-points, spin-polarised): 56 s on 16 vCPUs (AMD EPYC).", "r²SCAN+U single point with independent-particle optics, 2 runs (16 atoms, 144 k-points, spin-polarised): 90 s (1 k-point for the optics, 46 empty bands) and 24 min (81 empty bands) on 16 vCPUs (AMD EPYC).", "Together these used 7.1 vCPU-hours."]}}